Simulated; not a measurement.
{"film": "amorphous Ta₃N₅", "gas": "H₂", "bond": "Ta–N", "reaction": "Ta–N + H₂ → Ta–H + H–N", "method": "Plane-wave PAW DFT in VASP 6.6.1, at Γ, in fixed periodic cells with one molecule and no spin. The learned potential PET-MAD, with D3(BJ), proposed paths from each bond's roomiest sides, chose the bonds that DFT repeats, and chose the optimiser's steps. r²SCAN+rVV10 converged every minimum and saddle on its own forces at 400 eV, and relaxed down both sides of each saddle. Vibrations, and the energies that an outcome or a doubt quotes, are also at those settings. The other energies are single points at those structures, at 600 eV and with harder PAW datasets for most non-metals, in r²SCAN+rVV10, r²SCAN, rev-vdW-DF2 and PBE0-D3(BJ), of which the last three may prefer other structures. The top and the products were also tried as a triplet and with opposed spins, in r²SCAN+rVV10.", "cells": "The film is modelled by 5 periodic cells, with no surface, which were chosen from 8 for a low energy and a wide gap. They were quenched from the melt, with springs to keep hot anions from pairing: 3 by the learned potential NEP89, under 1 GPa, at a median of about 40 K/ps and 2 by the learned potential PET-MAD-S 1.6 at a median of about 300 K/ps. The learned potential PET-MAD-S 1.6 then annealed each briefly and kept whichever of 230 or more local disturbances lowered it, and r²SCAN+rVV10 relaxed it to zero stress. This record uses 3 of them, with their atoms relaxed again in VASP.", "atoms_in_a_cell": {"N": 70, "Ta": 42}, "check_against_measurements": "These reactions missed our check against the literature, which is thin, and covers only H₂O and H₂ at Si–O, Ge–O, Si–Si and Si–N. With zero-point energies, r²SCAN+rVV10's lowest energies of reaction were 0.5 to 1.6 eV under four measured enthalpies, in silica, a sodium silicate and amorphous silicon, with one sign right. That mean error of 1.1 eV, or 530% of their size, misses both our first mark of 35% and the looser 0.3 eV that replaced it. Looking afterwards, we found each measured value between our lowest and typical ones, so these quickly made cells' most strained bonds are probably weaker than those that such measurements see. Only two of three measured orders were right, as H₂ came out harder to free from silicon than from its nitride. Two barriers met their mark of 25% on average, which says little: H₂'s release from silicon was 36% too high, and SiO₂'s typical barrier for H₂O matched a value that a model only extrapolates from the growth of cracks.", "known_errors": "In 14 such reactions of small molecules, all four functionals put the top too low against CCSD(T), by 0.16 to 0.23 eV on average (12 to 18%). So their agreement doesn't bound the error, and a rate may be 10³ to 10⁴ times too high at 25 °C, though tunnelling would raise the true one. Their energies of reaction were 0.03 to 0.05 eV off (4 to 8%). At 26 bonds in films, none of them a sulphide or selenide, our second DFT code agreed in r²SCAN+rVV10 to about 0.01 eV (1 to 2%). So did a 2×2×2 mesh, but for In₂O₃ and silicon's Si–Si, where it was 0.05 to 0.08 eV higher (3 to 13%). The search can miss the molecule's lowest pose near a bond, which leaves a barrier too low. The rest is by the learned potential. In a cell twice as wide, tops moved by 0.05 eV on average (3%) and products by 0.08 eV (13%), mostly down. The choice of random bonds leaves a typical value unsure by about 0.2 eV (11% of a top, and 27% of an energy of reaction), and a lowest value depends on these cells' few most strained bonds. The search is less sure in a film with a metal. In three of six such cases, twice the effort found a top or products 0.3 to 0.4 eV lower (about half the lowest values' mean size). It moved medians by up to 0.4 eV (45% of their mean size) for H₂O, and by up to 1.9 eV (160%) for HBr in Al₂O₃, so a large molecule's typical values in a dense film mean little.", "definitions": "The molecule H–Y splits across one of the film's bonds M–X, to give M–Y and X–H. Here M is Ta, X is N, and Y is the molecule's other H. At a metal, Y usually ends among several cations, of which M is only one and needn't be the nearest, so a film's different bonds can give much the same products. Energies over the free gas include the strain of making room in a cell of fixed volume, which a surface would spare, and which can outweigh the bonds' own energies in a dense film or for a large molecule. The molecule reacts alone, inside the film. A second molecule, a surface, a charge or a radical can lower the barrier greatly. Other reactions, as where H goes to an atom that isn't bonded to M, weren't searched, and may be easier or end lower. These products too may lie lower once they have moved further apart. The top is the path's highest saddle, and the barrier counts from the lowest minimum found before it, which is usually the intact molecule near the bond or bound to M. Its way through the film to that minimum isn't included, and may be the slower step. The potential also proposed other forms of the molecule and of the products near the path's two ends, and the ways between those and the path weren't followed. The energy of reaction is that of the products' lowest form found. Where the film relaxed lower once the gas was taken away, energies count from that. Rates are for one bond, by harmonic transition-state theory, with no tunnelling or back reaction. Only the molecule, M, X and X's own H vibrate, none more softly than 60 cm⁻¹. A prefactor goes with the barrier as given, and so holds the zero-point term. The rate at 1 bar is the rate once there times the chance that a molecule is there, in equilibrium with an ideal gas, and free energies have each gas at 1 bar. The film needn't last at these temperatures.", "search": "The cells have 718 such bonds. The potential searched 24 at random, and 24 more whose tops or products were their cell's lowest in a quicker look at the rest. At the random ones it found a saddle at 14, products that didn't last at 5, the molecule splitting at another bond first at 2, no path at 2 and the molecule falling apart once it was put there at 1. Those counts aren't DFT's.", "summary_eV": {"the lowest top over the free gas": {"r²SCAN+rVV10": 0.71, "r²SCAN": 0.84, "rev-vdW-DF2": 0.78, "PBE0-D3(BJ)": 0.55, "note": "M and X stay bonded."}, "the barrier at the bond with the lowest top": {"r²SCAN+rVV10": 0.24, "r²SCAN": 0.25, "rev-vdW-DF2": 0.21, "PBE0-D3(BJ)": 0.29, "note": "M and X stay bonded."}, "the lowest energy of reaction": {"r²SCAN+rVV10": -0.37, "r²SCAN": -0.23, "rev-vdW-DF2": -0.26, "PBE0-D3(BJ)": -0.61, "note": "M and X stay bonded."}, "a typical top over the free gas": {"r²SCAN+rVV10": 1.89, "r²SCAN": 2.02, "rev-vdW-DF2": 1.87, "PBE0-D3(BJ)": 1.74, "note": "It's over 3 bonds. The potential found a path of this reaction's own at only 15 of 24 random bonds. M and X stay bonded at 3 of them."}, "a typical barrier": {"note": "None is given at a metal, where it would mostly measure dragging a bound molecule from another cation to a crowded bond."}, "a typical energy of reaction": {"r²SCAN+rVV10": 0.8, "r²SCAN": 0.93, "rev-vdW-DF2": 0.85, "PBE0-D3(BJ)": 0.54, "note": "It's over 3 bonds. The potential found a path of this reaction's own at only 15 of 24 random bonds. M and X stay bonded at 3 of them."}}, "methods_agree_on": {"the sign of the lowest energy of reaction": true, "the sign of a typical energy of reaction": true, "the order of the bonds' tops": true, "the order of their energies of reaction": true}, "bonds": [{"cell": 1, "atoms_M_and_X": [88, 50], "chosen_for": "being typical", "outcome": "The path has one saddle. M and X stay bonded in the products.", "over_the_free_gas_and_the_bare_film_eV": {"before the top": {"r²SCAN+rVV10": 1.62, "r²SCAN": 1.74, "rev-vdW-DF2": 1.65, "PBE0-D3(BJ)": 1.4}, "top": {"r²SCAN+rVV10": 1.77, "r²SCAN": 1.89, "rev-vdW-DF2": 1.8, "PBE0-D3(BJ)": 1.55}, "products": {"r²SCAN+rVV10": 0.69, "r²SCAN": 0.8, "rev-vdW-DF2": 0.77, "PBE0-D3(BJ)": 0.34}}, "barrier_eV": {"r²SCAN+rVV10": 0.15, "r²SCAN": 0.15, "rev-vdW-DF2": 0.15, "PBE0-D3(BJ)": 0.16}, "r²SCAN+rVV10": {"zero-point_energies_to_add_eV": {"before the top": 0.23, "top": 0.18, "products": 0.25}, "top's_imaginary_wavenumber_with_the_rest_of_the_film_held_per_cm": 589, "bare_film": {"M's_neighbours_Å": "N 2.02, N 2.04, N 2.08, N 2.14, N 2.15, N 2.17", "X's_neighbours_Å": "Ta 2.07, Ta 2.15, Ta 2.16, Ta 2.48", "angles_at_X_from_M_degrees": [77, 103, 163], "distances_Å": {"M–X": 2.15}, "Bader_charges": {"M": 2.56, "X": -1.6}, "gap_at_Γ_eV": {"r²SCAN+rVV10": 1.72, "PBE0-D3(BJ)": 3.08}}, "before the top": {"distances_Å": {"M–X": 2.12, "M–Y": 2.02, "Y–H": 0.77, "X–H": 2.13}, "Bader_charges": {"M": 2.55, "X": -1.57, "Y": -0.01, "H": -0.02}, "Y's_neighbours_Å": "H 0.77, Ta 2.02", "other_bonds_changed": {"parted": {"N–Ta": 1}}, "gap_at_Γ_eV": {"r²SCAN+rVV10": 1.68, "PBE0-D3(BJ)": 3.04}}, "top": {"distances_Å": {"M–X": 2.22, "M–Y": 1.9, "Y–H": 0.88, "X–H": 1.52}, "Bader_charges": {"M": 2.54, "X": -1.54, "Y": -0.25, "H": 0.2}, "gap_at_Γ_eV": {"r²SCAN+rVV10": 1.68, "PBE0-D3(BJ)": 3.04}}, "products": {"distances_Å": {"M–X": 2.28, "M–Y": 1.86, "Y–H": 2.17, "X–H": 1.04}, "Bader_charges": {"M": 2.5, "X": -1.55, "Y": -0.41, "H": 0.39}, "Y's_neighbours_Å": "Ta 1.86, Ta 2.13", "gap_at_Γ_eV": {"r²SCAN+rVV10": 1.58, "PBE0-D3(BJ)": 2.94}}, "atoms_about_M_at_the_top_Å": "Ta(M) 0.00 0.00 0.00; H(Y) 0.35 1.60 -0.97; H(H) 1.07 1.55 -0.47; N -1.39 -0.24 -1.53; N -0.02 -0.42 2.04; N 1.28 -0.35 -1.63; N -1.06 1.67 0.73; N 0.36 -2.10 0.09; N(X) 1.99 0.85 0.52; Ta 0.41 1.50 2.49; Ta 3.26 0.33 -1.05; Ta -2.25 1.61 -2.36; N -0.24 1.56 -3.31; Ta -0.25 3.72 -0.11; N 0.59 3.36 1.72; N 1.20 3.49 -1.45; N 2.19 1.20 3.26; N -1.45 3.44 -1.80; Ta 3.53 1.81 1.70; Ta 1.94 2.78 -3.07; N 4.31 1.87 -0.11", "rates": {"25 °C": {"log10_prefactor_per_s": 13.6, "log10_rate_once_there_per_s": 11.0, "log10_rate_at_1_bar_per_s": -25.5, "its_range_over_the_methods": [-27.5, -21.8], "free_energy_of_reaction_eV": 1.25}, "400 °C": {"log10_prefactor_per_s": 13.2, "log10_rate_once_there_per_s": 12.1, "log10_rate_at_1_bar_per_s": -7.8, "its_range_over_the_methods": [-8.8, -6.2], "free_energy_of_reaction_eV": 1.77}, "900 °C": {"log10_prefactor_per_s": 13.0, "log10_rate_once_there_per_s": 12.4, "log10_rate_at_1_bar_per_s": -1.9, "its_range_over_the_methods": [-2.4, -0.9], "free_energy_of_reaction_eV": 2.48}}}}, {"cell": 1, "atoms_M_and_X": [94, 15], "chosen_for": "being typical", "outcome": "The path has one saddle. M and X stay bonded in the products.", "over_the_free_gas_and_the_bare_film_eV": {"before the top": {"r²SCAN+rVV10": 0.31, "r²SCAN": 0.45, "rev-vdW-DF2": 0.37, "PBE0-D3(BJ)": 0.21}, "top": {"r²SCAN+rVV10": 1.92, "r²SCAN": 2.06, "rev-vdW-DF2": 1.87, "PBE0-D3(BJ)": 1.8}, "products": {"r²SCAN+rVV10": 1.15, "r²SCAN": 1.27, "rev-vdW-DF2": 1.17, "PBE0-D3(BJ)": 0.91}}, "barrier_eV": {"r²SCAN+rVV10": 1.61, "r²SCAN": 1.61, "rev-vdW-DF2": 1.49, "PBE0-D3(BJ)": 1.58}, "r²SCAN+rVV10": {"zero-point_energies_to_add_eV": {"before the top": 0.13, "top": 0.12, "products": 0.25}, "top's_imaginary_wavenumber_with_the_rest_of_the_film_held_per_cm": 1328, "bare_film": {"M's_neighbours_Å": "N 1.95, N 2.01, N 2.04, N 2.11, N 2.12, N 2.25", "X's_neighbours_Å": "Ta 2.00, Ta 2.01, Ta 2.39, Ta 2.44", "angles_at_X_from_M_degrees": [87, 94, 152], "distances_Å": {"M–X": 2.01}, "Bader_charges": {"M": 2.51, "X": -1.52}, "gap_at_Γ_eV": {"r²SCAN+rVV10": 1.72, "PBE0-D3(BJ)": 3.08}}, "before the top": {"distances_Å": {"M–X": 2.0, "M–Y": 3.58, "Y–H": 0.75, "X–H": 3.33}, "Bader_charges": {"M": 2.51, "X": -1.52, "Y": -0.04, "H": 0.0}, "Y's_neighbours_Å": "H 0.75", "gap_at_Γ_eV": {"r²SCAN+rVV10": 1.71, "PBE0-D3(BJ)": 3.07}}, "top": {"distances_Å": {"M–X": 2.02, "M–Y": 2.04, "Y–H": 1.04, "X–H": 1.38}, "Bader_charges": {"M": 2.49, "X": -1.45, "Y": -0.36, "H": 0.22}, "gap_at_Γ_eV": {"r²SCAN+rVV10": 1.49, "PBE0-D3(BJ)": 2.83}}, "products": {"distances_Å": {"M–X": 2.06, "M–Y": 2.02, "Y–H": 2.04, "X–H": 1.05}, "Bader_charges": {"M": 2.49, "X": -1.5, "Y": -0.45, "H": 0.38}, "Y's_neighbours_Å": "Ta 1.87, Ta 2.02", "other_bonds_changed": {"made": {"Ta–H(Y)": 1}}, "gap_at_Γ_eV": {"r²SCAN+rVV10": 1.51, "PBE0-D3(BJ)": 2.87}}, "atoms_about_M_at_the_top_Å": "Ta(M) 0.00 0.00 0.00; N -1.04 -1.66 -0.03; H(H) 1.05 1.14 -1.22; N(X) 1.51 -0.16 -1.34; H(Y) 0.32 1.80 -0.91; N 1.08 -1.09 1.46; N -1.17 0.27 -1.78; N -1.51 1.30 0.81; N 1.36 1.40 1.06; Ta -0.17 2.85 1.00; Ta 0.26 -0.25 -3.02; Ta 3.00 -0.44 0.74; N 2.67 -2.52 -0.06; N 3.45 1.22 -0.59; N 0.49 -2.38 -2.95; N 1.26 3.89 -0.15; Ta 3.56 0.25 -2.33; N 2.09 -0.03 -3.94; N 3.24 -1.90 -2.65", "rates": {"25 °C": {"log10_prefactor_per_s": 12.8, "log10_rate_once_there_per_s": -14.4, "log10_rate_at_1_bar_per_s": -26.9, "its_range_over_the_methods": [-29.3, -24.8], "free_energy_of_reaction_eV": 1.71}, "400 °C": {"log10_prefactor_per_s": 12.4, "log10_rate_once_there_per_s": 0.3, "log10_rate_at_1_bar_per_s": -8.4, "its_range_over_the_methods": [-9.5, -7.5], "free_energy_of_reaction_eV": 2.23}, "900 °C": {"log10_prefactor_per_s": 12.1, "log10_rate_once_there_per_s": 5.2, "log10_rate_at_1_bar_per_s": -2.1, "its_range_over_the_methods": [-2.7, -1.6], "free_energy_of_reaction_eV": 2.94}}}}, {"cell": 2, "atoms_M_and_X": [73, 59], "chosen_for": "a low top and low products", "outcome": "The path has one saddle. The barrier counts from another minimum of the molecule's, which lies 0.04 eV under the path's start. M and X stay bonded in the products.", "over_the_free_gas_and_the_bare_film_eV": {"before the top": {"r²SCAN+rVV10": 0.47, "r²SCAN": 0.59, "rev-vdW-DF2": 0.57, "PBE0-D3(BJ)": 0.26}, "top": {"r²SCAN+rVV10": 0.71, "r²SCAN": 0.84, "rev-vdW-DF2": 0.78, "PBE0-D3(BJ)": 0.55}, "products": {"r²SCAN+rVV10": -0.37, "r²SCAN": -0.23, "rev-vdW-DF2": -0.26, "PBE0-D3(BJ)": -0.61}}, "barrier_eV": {"r²SCAN+rVV10": 0.24, "r²SCAN": 0.25, "rev-vdW-DF2": 0.21, "PBE0-D3(BJ)": 0.29}, "r²SCAN+rVV10": {"zero-point_energies_to_add_eV": {"before the top": 0.15, "top": 0.12, "products": 0.26}, "top's_imaginary_wavenumber_with_the_rest_of_the_film_held_per_cm": 678, "bare_film": {"M's_neighbours_Å": "N 1.96, N 2.04, N 2.06, N 2.15, N 2.20, N 2.20", "X's_neighbours_Å": "Ta 1.95, Ta 2.16, Ta 2.20", "angles_at_X_from_M_degrees": [94, 172], "distances_Å": {"M–X": 2.2}, "Bader_charges": {"M": 2.58, "X": -1.48}, "gap_at_Γ_eV": {"r²SCAN+rVV10": 1.62, "PBE0-D3(BJ)": 2.97}}, "before the top": {"distances_Å": {"M–X": 2.23, "M–Y": 3.24, "Y–H": 0.77, "X–H": 2.66}, "Bader_charges": {"M": 2.57, "X": -1.48, "Y": 0.11, "H": -0.16}, "Y's_neighbours_Å": "H 0.77", "gap_at_Γ_eV": {"r²SCAN+rVV10": 1.63, "PBE0-D3(BJ)": 2.99}}, "top": {"distances_Å": {"M–X": 2.32, "M–Y": 2.06, "Y–H": 0.91, "X–H": 1.5}, "Bader_charges": {"M": 2.57, "X": -1.44, "Y": -0.31, "H": 0.22}, "gap_at_Γ_eV": {"r²SCAN+rVV10": 1.6, "PBE0-D3(BJ)": 2.95}}, "products": {"distances_Å": {"M–X": 2.29, "M–Y": 1.86, "Y–H": 3.51, "X–H": 1.04}, "Bader_charges": {"M": 2.56, "X": -1.46, "Y": -0.46, "H": 0.37}, "Y's_neighbours_Å": "Ta 1.86, Ta 1.98", "other_bonds_changed": {"made": {"N–Ta": 1, "Ta–H(Y)": 1}}, "gap_at_Γ_eV": {"r²SCAN+rVV10": 1.67, "PBE0-D3(BJ)": 3.03}}, "atoms_about_M_at_the_top_Å": "Ta(M) 0.00 0.00 0.00; N -0.04 -0.96 1.71; N -1.32 1.55 0.03; H(Y) 1.16 1.31 1.08; N 0.11 -0.86 -1.87; H(H) 1.78 0.72 0.80; N -1.78 -1.15 -0.12; N 0.84 1.63 -1.27; N(X) 2.21 -0.63 0.29; Ta 1.83 -1.57 2.02; Ta -0.52 2.93 1.27; N -0.16 1.99 2.94; N 3.55 -0.34 2.51; Ta 4.29 -0.88 0.57; N 3.00 2.77 2.49; N 4.71 0.43 -0.78; N 3.71 -2.69 1.65", "rates": {"25 °C": {"log10_prefactor_per_s": 13.1, "log10_rate_once_there_per_s": 9.0, "log10_rate_at_1_bar_per_s": -6.5, "its_range_over_the_methods": [-8.7, -3.8], "free_energy_of_reaction_eV": 0.2}, "400 °C": {"log10_prefactor_per_s": 12.8, "log10_rate_once_there_per_s": 11.0, "log10_rate_at_1_bar_per_s": 0.6, "its_range_over_the_methods": [-0.3, 1.8], "free_energy_of_reaction_eV": 0.72}, "900 °C": {"log10_prefactor_per_s": 12.6, "log10_rate_once_there_per_s": 11.6, "log10_rate_at_1_bar_per_s": 3.1, "its_range_over_the_methods": [2.5, 3.8], "free_energy_of_reaction_eV": 1.42}}}}, {"cell": 2, "atoms_M_and_X": [73, 67], "chosen_for": "a low top", "outcome": "The path has one saddle. The barrier counts from another minimum of the molecule's, which lies 0.04 eV under the path's start. M and X stay bonded in the products.", "over_the_free_gas_and_the_bare_film_eV": {"before the top": {"r²SCAN+rVV10": 0.47, "r²SCAN": 0.59, "rev-vdW-DF2": 0.57, "PBE0-D3(BJ)": 0.26}, "top": {"r²SCAN+rVV10": 0.83, "r²SCAN": 0.96, "rev-vdW-DF2": 0.91, "PBE0-D3(BJ)": 0.65}, "products": {"r²SCAN+rVV10": -0.09, "r²SCAN": 0.04, "rev-vdW-DF2": 0.01, "PBE0-D3(BJ)": -0.32}}, "barrier_eV": {"r²SCAN+rVV10": 0.36, "r²SCAN": 0.37, "rev-vdW-DF2": 0.34, "PBE0-D3(BJ)": 0.39}, "r²SCAN+rVV10": {"zero-point_energies_to_add_eV": {"before the top": 0.15, "top": 0.12, "products": 0.27}, "top's_imaginary_wavenumber_with_the_rest_of_the_film_held_per_cm": 950, "bare_film": {"M's_neighbours_Å": "N 1.96, N 2.04, N 2.06, N 2.15, N 2.20, N 2.20", "X's_neighbours_Å": "Ta 2.00, Ta 2.09, Ta 2.20, Ta 2.39", "angles_at_X_from_M_degrees": [96, 98, 160], "distances_Å": {"M–X": 2.2}, "Bader_charges": {"M": 2.58, "X": -1.54}, "gap_at_Γ_eV": {"r²SCAN+rVV10": 1.62, "PBE0-D3(BJ)": 2.97}}, "before the top": {"distances_Å": {"M–X": 2.22, "M–Y": 3.24, "Y–H": 0.77, "X–H": 2.09}, "Bader_charges": {"M": 2.57, "X": -1.54, "Y": 0.11, "H": -0.16}, "Y's_neighbours_Å": "H 0.77", "gap_at_Γ_eV": {"r²SCAN+rVV10": 1.63, "PBE0-D3(BJ)": 2.99}}, "top": {"distances_Å": {"M–X": 2.33, "M–Y": 2.1, "Y–H": 0.94, "X–H": 1.42}, "Bader_charges": {"M": 2.56, "X": -1.52, "Y": -0.33, "H": 0.25}, "gap_at_Γ_eV": {"r²SCAN+rVV10": 1.63, "PBE0-D3(BJ)": 2.98}}, "products": {"distances_Å": {"M–X": 2.38, "M–Y": 1.84, "Y–H": 2.22, "X–H": 1.03}, "Bader_charges": {"M": 2.55, "X": -1.52, "Y": -0.45, "H": 0.45}, "Y's_neighbours_Å": "Ta 1.84, Ta 1.92", "other_bonds_changed": {"made": {"N–Ta": 1, "Ta–H(Y)": 1}, "parted": {"N(X)–Ta": 1}}, "gap_at_Γ_eV": {"r²SCAN+rVV10": 1.69, "PBE0-D3(BJ)": 3.06}}, "atoms_about_M_at_the_top_Å": "Ta(M) 0.00 0.00 0.00; N -0.07 -0.92 1.71; N -1.29 1.58 0.00; N 0.11 -0.79 -1.90; H(H) 1.23 1.66 0.10; H(Y) 1.13 1.46 1.01; N -1.77 -1.13 -0.14; N 2.17 -0.67 0.22; N(X) 0.93 1.71 -1.28; Ta -0.53 2.96 1.26; Ta 1.53 0.56 -2.88; Ta -1.16 2.59 -1.93; N -0.19 2.03 2.93; N -0.13 4.09 -0.71; Ta 1.56 3.60 -1.69; N 0.53 3.13 -3.35; N 3.41 3.14 -0.78; N 3.00 2.83 2.46; N 3.06 1.88 -3.24", "rates": {"25 °C": {"log10_prefactor_per_s": 13.1, "log10_rate_once_there_per_s": 7.0, "log10_rate_at_1_bar_per_s": -8.6, "its_range_over_the_methods": [-10.8, -5.5], "free_energy_of_reaction_eV": 0.49}, "400 °C": {"log10_prefactor_per_s": 12.8, "log10_rate_once_there_per_s": 10.1, "log10_rate_at_1_bar_per_s": -0.3, "its_range_over_the_methods": [-1.3, 1.1], "free_energy_of_reaction_eV": 1.0}, "900 °C": {"log10_prefactor_per_s": 12.6, "log10_rate_once_there_per_s": 11.1, "log10_rate_at_1_bar_per_s": 2.5, "its_range_over_the_methods": [2.0, 3.3], "free_energy_of_reaction_eV": 1.7}}}}, {"cell": 3, "atoms_M_and_X": [93, 57], "chosen_for": "being typical", "outcome": "The path has one saddle. The molecule rests on another atom than M, and the barrier includes its move from there, where it may split more easily. M and X stay bonded in the products.", "over_the_free_gas_and_the_bare_film_eV": {"before the top": {"r²SCAN+rVV10": 1.39, "r²SCAN": 1.51, "rev-vdW-DF2": 1.44, "PBE0-D3(BJ)": 1.21}, "top": {"r²SCAN+rVV10": 1.98, "r²SCAN": 2.12, "rev-vdW-DF2": 1.96, "PBE0-D3(BJ)": 1.87}, "products": {"r²SCAN+rVV10": 0.57, "r²SCAN": 0.7, "rev-vdW-DF2": 0.6, "PBE0-D3(BJ)": 0.37}}, "barrier_eV": {"r²SCAN+rVV10": 0.59, "r²SCAN": 0.61, "rev-vdW-DF2": 0.52, "PBE0-D3(BJ)": 0.66}, "r²SCAN+rVV10": {"zero-point_energies_to_add_eV": {"before the top": 0.2, "top": 0.12, "products": 0.27}, "top's_imaginary_wavenumber_with_the_rest_of_the_film_held_per_cm": 975, "bare_film": {"M's_neighbours_Å": "N 1.97, N 2.00, N 2.05, N 2.08, N 2.18, N 2.33", "X's_neighbours_Å": "Ta 1.87, Ta 2.09, Ta 2.18", "angles_at_X_from_M_degrees": [92, 95], "distances_Å": {"M–X": 2.18}, "Bader_charges": {"M": 2.54, "X": -1.46}, "gap_at_Γ_eV": {"r²SCAN+rVV10": 1.68, "PBE0-D3(BJ)": 3.05}}, "before the top": {"distances_Å": {"M–X": 2.2, "M–Y": 3.19, "Y–H": 0.76, "X–H": 2.05}, "Bader_charges": {"M": 2.53, "X": -1.45, "Y": -0.12, "H": 0.05}, "Y's_neighbours_Å": "H 0.76, Ta 2.26", "gap_at_Γ_eV": {"r²SCAN+rVV10": 1.69, "PBE0-D3(BJ)": 3.05}}, "top": {"distances_Å": {"M–X": 2.23, "M–Y": 2.05, "Y–H": 0.95, "X–H": 1.39}, "Bader_charges": {"M": 2.53, "X": -1.45, "Y": -0.38, "H": 0.25}, "gap_at_Γ_eV": {"r²SCAN+rVV10": 1.62, "PBE0-D3(BJ)": 2.98}}, "products": {"distances_Å": {"M–X": 2.15, "M–Y": 1.92, "Y–H": 2.25, "X–H": 1.02}, "Bader_charges": {"M": 2.52, "X": -1.5, "Y": -0.52, "H": 0.42}, "Y's_neighbours_Å": "Ta 1.92, Ta 1.97", "other_bonds_changed": {"made": {"Ta–H(Y)": 1}}, "gap_at_Γ_eV": {"r²SCAN+rVV10": 1.59, "PBE0-D3(BJ)": 2.95}}, "atoms_about_M_at_the_top_Å": "Ta(M) 0.00 0.00 0.00; N 0.90 -0.86 -1.55; N 1.60 1.10 0.56; N -1.82 -0.94 0.00; H(Y) 0.27 -1.98 0.43; N -0.68 1.44 -1.33; H(H) 0.33 -1.59 1.29; N(X) -0.11 -0.59 2.15; N -0.85 1.71 1.47; Ta -1.92 -1.28 1.91; Ta 0.69 1.25 2.85; N 2.55 -1.92 0.82; Ta 0.17 -2.98 -1.72; N 2.42 0.02 3.16; N -1.38 -3.02 2.75; N 0.59 -4.33 -0.04; Ta 2.10 -3.92 1.06; N 1.77 -3.12 2.98", "rates": {"25 °C": {"log10_prefactor_per_s": 14.1, "log10_rate_once_there_per_s": 4.1, "log10_rate_at_1_bar_per_s": -27.9, "its_range_over_the_methods": [-30.2, -26.0], "free_energy_of_reaction_eV": 1.15}, "400 °C": {"log10_prefactor_per_s": 13.5, "log10_rate_once_there_per_s": 9.0, "log10_rate_at_1_bar_per_s": -8.8, "its_range_over_the_methods": [-9.8, -7.9], "free_energy_of_reaction_eV": 1.67}, "900 °C": {"log10_prefactor_per_s": 13.2, "log10_rate_once_there_per_s": 10.7, "log10_rate_at_1_bar_per_s": -2.3, "its_range_over_the_methods": [-2.9, -1.8], "free_energy_of_reaction_eV": 2.38}}}}], "run_times": ["r²SCAN+rVV10 relaxation of the film alone, in VASP, 3 runs (112 atoms): 707 to 14,136 s each on 16 vCPUs (AMD EPYC, Intel Xeon).", "a search for the reaction's paths with the learned potential PET-MAD and D3(BJ), 3 runs (114 atoms): 4,008 to 5,439 s each on 8 vCPUs (Intel Xeon).", "r²SCAN+rVV10 search for the saddle and its two sides, in VASP, with the learned potential PET-MAD choosing the steps, 5 runs (114 atoms): 2,385 to 5,669 s each on 16 vCPUs (AMD EPYC, Intel Xeon).", "r²SCAN+rVV10 relaxation of the products, in VASP, with the learned potential PET-MAD choosing the steps, 5 runs (114 atoms): 535 to 2,132 s each on 16 vCPUs (AMD EPYC).", "single points in r²SCAN+rVV10, then rev-vdW-DF2, then r²SCAN, then PBE0-D3(BJ), in VASP, 19 runs (2 to 114 atoms): 162 to 9,188 s each on 16 vCPUs (AMD EPYC, Intel Xeon).", "r²SCAN+rVV10 vibrations of the reacting atoms, by finite differences, in VASP, 20 runs (112 to 114 atoms): 1,141 to 5,492 s each on 16 vCPUs (AMD EPYC, Intel Xeon).", "r²SCAN+rVV10 single points with no spin, opposed spins and as a triplet, in VASP, 10 runs (114 atoms): 936 to 7,753 s each on 16 vCPUs (AMD EPYC, Intel Xeon).", "r²SCAN+rVV10 relaxation of the film once the gas is taken out, in VASP, with the learned potential PET-MAD choosing the steps, 5 runs (112 atoms): 953 to 2,568 s each on 16 vCPUs (AMD EPYC, Intel Xeon).", "r²SCAN+rVV10 relaxation and vibrations of the free gas, in VASP (2 atoms): 198 s on 16 vCPUs (AMD EPYC)."]}